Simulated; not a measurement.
{"formula": "K3AuSn4", "space_group": "Pmmn", "property": "lattice thermal conductivity", "of": {"temperature_K": 600}, "method": {"name": "the phonons' Boltzmann equation with three-phonon, four-phonon and isotope scattering, and wave-like tunnelling between branches, on forces from r²SCAN", "program": "The DFT code, phono3py 4.13 and FourPhonon 1.3, with our own scripts for the force constants", "known_error": "In our tests near 300 K, some in PBEsol, crystals that were too anharmonic for this method or had imaginary modes came out at 0.3 to 4 times the measured value."}, "notes": ["The crystal is taken as perfectly ordered, and any mixing of its elements on one kind of site, as in a solid solution, would usually lower the conductivity, and greatly if their masses differ widely.", "An element's sites are numbered in the order in which the structure lists them.", "Wavevectors q are in the reciprocal axes of the conventional cell.", "The values leave out spin–orbit coupling.", "The remaining notes are on the crystal's structure and ground state.", "In an intermetallic compound, boride, carbide or silicide of a transition metal, the gap in r²SCAN can be too wide as well as too narrow."], "caution": "Some of these results are doubtful; see the notes after them.", "values": {"conductivity_W_per_m_K": null}, "structure": {"origin_choice": 2, "cell": {"a": 6.995, "b": 12.625, "c": 6.582}, "sites": [["K", "2a", 0.25, 0.25, 0.0616], ["K", "4e", 0.25, 0.005, 0.6698], ["Au", "2b", 0.25, 0.75, 0.8142], ["Sn", "4e", 0.25, 0.6268, 0.1665], ["Sn", "4f", 0.5257, 0.25, 0.5391]], "relaxed_in": "r²SCAN", "starting_structure": "a calculated one from the Materials Project"}, "ground_state": {"method": "r²SCAN", "program": "dft", "energy_above_hull_meV_per_atom": 0, "magnetic_order": "none"}, "notes_on_the_results": {"notes": ["Those differ slightly, which adds to the error of any difference between the runs, and can by itself fail a check.", "The conductivity isn't settled, since in displacements as large as thermal motion's at 600 K the cubic forces are 35.1% of the harmonic ones, and we trust force constants of the lattice at rest only up to 30%. The fitted force constants give no imaginary phonon.", "Its phonons' widths are on average 15.1% of their frequencies, counting none as over 100%, where we trust this perturbation theory only up to 8%. Without four-phonon scattering, whose calculated rates are unsure once they are so high, the mean width would be 8.6%. The solution itself came to 0.33 W/(m K), as a mean over directions. That and the figures below may be far off, and count as no values. In our tests, crystals that were too anharmonic mostly came out at 0.4 to 0.9 times their measured conductivities, but CuI at 4 times. The force constants were fitted to the forces in 86 randomly displaced supercells, with Born charges found by perturbation theory with r²SCAN.", "By direction, the solution came to 0.21 W/(m K) along a, 0.23 along b and 0.54 along c.", "The heat capacity is 1.13 MJ/(m³ K). In displacements as large as classical thermal motion's, the cubic forces are 35% of the harmonic ones. The strongest bonds set that figure, which says little of a loosely held atom. Over all the modes, most of which carry little heat, the phonons' widths are on average 15.1% of their frequencies, and would be 8.6% without four-phonon scattering. Four-phonon collisions make 29% of the scattering of those that carry the heat.", "Half of the heat is carried by phonons below 20 cm⁻¹, and nine tenths below 51, in a spectrum that reaches 182 and whose widest gap runs from 153 to 180. Half is carried by free paths of over 6.2 nm, in modes that hold 0.87% of the heat capacity. Half is carried by phonons that are faster than 1.5 km/s, and half by those that live longer than 4.5 ps. These medians follow whichever modes still carry the heat, so more scattering can raise them. Those figures are of the mean over directions. In the worst one, half of the heat is carried by modes that hold 0.47% of the heat capacity, and the carriers' velocities have a median component that way of 0.85 km/s, and their lifetimes a median of 4.9 ps. In the best, those are 0.58%, 1.8 km/s and 3.7 ps.", "By frequency, in steps of 10 cm⁻¹ from zero, the shares of the heat are 12, 34, 26, 10, 5, 6 and 2%, with 5% above 70. By branch, counted from the lowest at each wavevector, the first 6 carry 15, 22, 28, 5, 4 and 1%, and the other 42 together 24%.", "These are the 8 modes with the largest shares of the heat on this mesh of 495 wavevectors, each with its number of equivalent wavevectors, its frequency, speed and lifetime, and their joint share: branch 3 at q = (0, 1/5, 1/11), ×4, 19 cm⁻¹, 3.2 km/s, 11 ps, 4.7%; branch 3 at q = (0, 0, 1/11), ×2, 18 cm⁻¹, 3.8 km/s, 14 ps, 4.0%; branch 3 at q = (1/9, 0, 1/11), ×4, 19 cm⁻¹, 3.4 km/s, 8.5 ps, 3.8%; branch 3 at q = (1/9, 1/5, 1/11), ×8, 20 cm⁻¹, 2.5 km/s, 7.6 ps, 3.5%; branch 2 at q = (0, 1/5, 0), ×2, 7 cm⁻¹, 1.2 km/s, 57 ps, 2.1%; branch 2 at q = (1/9, 0, 0), ×2, 7 cm⁻¹, 1.3 km/s, 51 ps, 2.1%; branch 3 at q = (0, 1/5, 0), ×2, 11 cm⁻¹, 2.0 km/s, 18 ps, 1.9%; branch 2 at q = (2/9, 1/5, 1/11), ×8, 19 cm⁻¹, 2.2 km/s, 5.8 ps, 1.7%. The modes nearest Γ also stand for the longer waves that the mesh misses, so their shares, and those of the lowest frequencies, depend on the mesh. The four-phonon rates are sampled at random, so the lifetime and share of a mode that is scattered mostly that way can be far off.", "It would be 37% higher without four-phonon scattering, the same with one isotope of each element, and the same by relaxation times, which treat every collision as resisting the flow. Tunnelling between modes gives 31% of it, or 0.10 W/(m K), which is left out of the shares of the heat above. Our own correction for the longest sound waves, which phono3py's mesh samples poorly, gives 9% of the conductivity. In grains of 100 nm, whose walls scatter every phonon, it is 0.30 W/(m K), or 91% as much. That includes 0.10 W/(m K) of tunnelling, which was calculated again with the walls' scattering added to the modes' widths. Of the heat in those grains, tunnelling aside, half is carried below 23 cm⁻¹ and nine tenths below 58, and the lowest three branches carry 61%. With tunnelling, the conductivity within such a grain is 0.20 W/(m K) along a, 0.20 along b and 0.49 along c. Tunnelling isn't calculated again for the mean values without four-phonon scattering and with one isotope of each element, but is held at 0.10 W/(m K).", "By the fitted force constants, the lowest optical mode at Γ is 22 cm⁻¹, moving the atoms mostly along a, with 53% of its kinetic energy on Sn (29% on Sn2 and 24% on Sn1) and 41% on Au; and the lowest mode of the waves that double the cell, at q = (0, 1/2, 0), is 15 cm⁻¹, moving the atoms mostly along a, with 58% of its kinetic energy on Sn (30% on Sn2 and 28% on Sn1), 31% on Au and 11% on K. Under 40 cm⁻¹ the fit can be off by tens of cm⁻¹, and can hide a weak instability. A mode can be low because its atoms are heavy, so these shares needn't show which atom is held most loosely.", "At 600 K its phonons are strongly damped. Heat then also shifts their frequencies, which is left out, and can change the value by a third or more.", "A separate calculation of its harmonic spectrum, by frozen waves, found no imaginary mode at its own wavevectors."]}, "run_times": {"this_property": ["Drawing of randomly displaced supercells: 2 s on 4 vCPUs (AMD EPYC).", "r²SCAN single point, 90 runs: from 19 s (48 atoms, 12 k-points) to 2.4 min (80 atoms, 2×2×2 k-mesh) on 16 vCPUs, summing to 69 min.", "r²SCAN DFPT permittivity and Born charges with their ground state (16 atoms, 64 k-points, 240-point k-mesh for the field's response in a reduced basis): 12 min on 16 vCPUs (AMD EPYC).", "r²SCAN DFPT permittivity and Born charges with their ground state (16 atoms, 280 k-points, further k-points of its own for the field's response): 9.1 min on 16 vCPUs (AMD EPYC).", "phono3py and FourPhonon, phonon Boltzmann transport with three-phonon scattering and randomly sampled four-phonon processes, after a fit of force constants to given forces (16 atoms, 495 three-phonon q-points): 3.3 min on 16 vCPUs (AMD EPYC).", "Together these used 25 vCPU-hours."]}}